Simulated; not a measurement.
{"formula": "HfO2", "space_group": "P2_1/c", "property": "an insulator's quasiparticle gap, as photoemission measures it", "method": {"name": "G₀W₀, starting from the crystal as relaxed in r²SCAN", "program": "dft", "settings": {"start": "r²SCAN"}, "as_run": ["G₀W₀ from r²SCAN, by the DFT code, on the structure that r²SCAN relaxed in the DFT code, with the screening's full dependence on frequency and without spin–orbit coupling or phonons."], "by_quantity": ["band gap, least direct gap: G₀W₀ from r²SCAN"], "in_general": "One step of many-body perturbation theory corrects a starting functional's band edges for screened exchange and correlation. Excitons, phonons and spin–orbit coupling, which usually lower absorption edges, are left out. Started from r²SCAN it averaged 0.1 eV above 24 simple solids' measured gaps, and started from HSE06 0.3, scattering by 0.2. From r²SCAN, shallow filled d levels left gaps too narrow, by 1.4 eV in CuCl and 0.5 in ZnO, probably partly because our basis is incomplete. The DFT code calculates the quasiparticle levels. Our own scripts extrapolate them in plane waves and k-points, interpolate the corrections onto the crystal's denser bands, and for heavy atoms may estimate spin–orbit coupling from its effect in r²SCAN."}, "notes": ["G₀W₀ from r²SCAN, by the DFT code, on the structure that r²SCAN relaxed in the DFT code, with the screening's full dependence on frequency and without spin–orbit coupling or phonons."], "caution": "Some of these results are doubtful; see the notes after them.", "values": {"band_gap_by_G₀W₀_from_r²SCAN_in_eV": 6.19, "least_direct_gap_by_G₀W₀_from_r²SCAN_in_eV": 6.27, "excess_of_the_least_direct_gap_over_the_band_gap_by_G₀W₀_from_r²SCAN_in_eV": 0.08}, "structure": {"cell": {"a": 5.114, "b": 5.181, "c": 5.296, "beta": 99.49}, "sites": [["Hf", "4e", 0.2238, 0.0419, 0.2919], ["O", "4e", 0.0521, 0.7424, 0.5214], ["O", "4e", 0.4302, 0.1665, 0.6558]], "relaxed_in": "r²SCAN", "starting_structure": "a measured one from the Crystallography Open Database"}, "notes_on_the_results": {"notes": ["Band gap by G₀W₀: 6.19 eV, indirect, from Γ to the zone-boundary point k = (0.5, 0, 0). The least direct gap is 6.27 eV, at a point near k = (0.45, 0, 0.13). Here k is in the reciprocal axes of the conventional cell.", "In r²SCAN, G₀W₀'s two edge states lie 4.59 eV apart. With bare exact exchange in place of r²SCAN's exchange and correlation they would lie 14.7 eV apart, so screening takes back 8.5 eV. The quasiparticles' weights Z are 0.78 at the top and 0.83 at the bottom.", "Convergence: 54 k-points, with the screening and the empty bands cut off at 100 eV, give an unconverged 5.81 eV. Extrapolating the mesh, from 27 and 54 points, changes that by 0.00 eV. Extrapolating the basis, by runs with harder PAW files and cutoffs of up to 260 eV on a coarser mesh, and by a remainder that is fitted to higher cutoffs in small cells, changes it by +0.39 eV. An edge lies between the mesh's points, where the correction is interpolated. The numerical error is about ±0.10 eV, mostly from the basis.", "Spin–orbit coupling changes r²SCAN's gap by under 0.02 eV."], "on_the_method": {"caveats": ["An edge lies between the mesh's points, where the correction is interpolated. The numerical error is about ±0.10 eV, mostly from the basis."], "uncertainty_of_the_calculation": {"band gap": "0.1 eV"}}}, "run_times": {"this_calculation": ["G₀W₀@r²SCAN quasiparticle energies with their ground state, 5 runs (12 atoms): from 44 s (4 k-points, 390 bands, 100 eV screening cutoff) to 15 min (4 k-points, 1,394 bands, 260 eV screening cutoff) on 4 vCPUs (Intel Xeon), summing to 28 min.", "G₀W₀@r²SCAN quasiparticle energies with their ground state (12 atoms, 54 k-points, 390 bands, 100 eV screening cutoff): 10 min on 16 vCPUs (Intel Xeon).", "r²SCAN single point with band energies, 2 runs (12 atoms, 72 k-points): 9 s (bands at 1 k-point) and 11 s (bands at 18 k-points) on 4 vCPUs (Intel Xeon).", "r²SCAN+SOC single point with band energies (12 atoms, 72 k-points, with a search for the band edges over many further k-points): 1.9 min on 16 vCPUs (AMD EPYC).", "Together these used 5.2 vCPU-hours."]}}